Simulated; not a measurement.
{"formula": "Be2CoBr6", "space_group": "C2/c", "property": "refractive index and optical absorption", "method": {"name": "r²SCAN+U+rVV10 by independent particles, moved to HSE06's gap, without excitons, local fields, phonons or spin–orbit coupling", "program": "dft", "known_error": "We have no test on magnets, and in our tests on 54 other crystals with direct gaps over 1.2 eV, it missed the refractive index measured below the gap by 3% on average."}, "notes": ["In a magnet one shift for all transitions is crude, and those within an ion's own shell, which colour many such crystals, are missing.", "The onsets share the error of HSE06's gap. In our tests on 44 magnetic insulators of 3d metals, HSE06 missed the measured gap, mostly an edge of absorption, by 0.7 eV on average, and was usually too wide.", "Coordinates of k are in the reciprocal axes of the conventional cell.", "The remaining notes are on the crystal's structure and ground state.", "In our tests on five chlorides and bromides, the gap in r²SCAN with a U was up to 1.5 eV too narrow.", "r²SCAN+U+rVV10 can choose the wrong magnetic order, or give one to a crystal that really has none."], "caution": "The crystal's structure or ground state is in some doubt; see the notes after the results.", "structure": {"cell": {"a": 13.025, "b": 12.972, "c": 6.112, "beta": 113.83}, "sites": [["Be", "8f", 0.2109, 0.079, 0.3187], ["Co", "4e", 0, 0.2984, 0.25], ["Br", "8f", 0.1105, 0.403, 0.5966], ["Br", "8f", 0.1214, 0.21, 0.0983], ["Br", "8f", 0.1605, 0.0675, 0.6174]], "relaxed_in": "r²SCAN+U+rVV10 (U = 2.3 eV on Co)", "starting_structure": "a calculated one from the Alexandria database"}, "values": {"refractive_index_at_long_wavelengths": 1.84, "electronic_permittivity": 3.39, "refractive_index_at_589_nm": 1.88, "refractive_index_at_589_nm_by_polarisation": {"along b": 1.87, "at 40° from c": 1.87, "at 16° from a": 1.89}, "birefringence_at_long_wavelengths": 0.016, "birefringence_at_589_nm": 0.017, "abbe_number": 31, "onset_of_direct_absorption_at_1_per_μm_eV": 3.97, "onset_above_band_gap_eV": 0.01, "onset_of_direct_absorption_at_10_per_μm_eV": 6.45, "direct_absorption_at_589_nm_per_μm": 0, "efficiency_of_an_ideal_solar_cell_0.5_μm_thick_by_direct_absorption_percent": 0.0}, "ground_state": {"method": "r²SCAN+U+rVV10", "program": "dft", "energy_above_hull_meV_per_atom": 34, "magnetic_order": "antiferromagnetic"}, "notes_on_the_results": {"notes": ["Every transition is moved up by 0.97 eV, which makes the least direct gap 3.97 eV, as in HSE06. That is also its band gap, to within 0.02 eV.", "The transition across r²SCAN+U+rVV10's least direct gap, at a point near k = (0.4, 0, −0.1), is weak: its Kane energy 2|p|²/m is 0.08 eV, as a mean over polarisations. The first transition at that point whose mean Kane energy is 1 eV or more lies 2.64 eV higher.", "Some polarisation reaches 1 per μm at 3.97 eV, and at 4.10 eV all of them do, a spread of 0.12 eV. The first polarisation lies at 11° from a and the last nearly perpendicular to the ab plane, 86° apart.", "Up to 11 eV, the mean ε₂, smoothed by 0.1 eV, has peaks of 0.74 at 4.5 eV and 6.2 at 9.3 eV.", "The remaining notes are on the crystal's structure and ground state.", "The crystal's relaxation moved far from the starting structure."]}, "run_times": {"this_property": ["HSE06 single point with band energies (18 atoms, 18 k-points, bands at 7 k-points, spin-polarised): 2.1 min on 16 vCPUs (Intel Xeon).", "r²SCAN+U+rVV10 single point with independent-particle optics (18 atoms, 90 k-points, 158 bands, k·p interpolation between the k-points, spin-polarised): 2.6 min on 16 vCPUs (Intel Xeon).", "r²SCAN+U+rVV10 single point with independent-particle optics (18 atoms, 90 k-points, 1 k-point for the optics, 47 empty bands, spin-polarised): 2.2 min on 16 vCPUs (Intel Xeon).", "Together these used 1.8 vCPU-hours."]}}